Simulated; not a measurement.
{"formula": "Cs2Ho2PuSe6", "space_group": "C2/m", "property": "relaxed structure and formation energy", "method": {"name": "r²SCAN+rVV10", "program": "Our DFT code, and our DFT code for spin–orbit coupling", "known_error": "On compounds of Pa to Cm in our tests, with or without rVV10, it missed over 50 measured formation enthalpies by 0.07 to 0.08 eV per atom and 147 volumes by 2.2% on average."}, "notes": ["A learned potential took the relaxation's first steps, and DFT finished it. No distortion of lower symmetry was looked for, except any that an order of spins or orbitals brings, so the crystal may be unstable against one.", "The values with spin–orbit coupling rest on a further run, with no atom moved and the spins started along c. All the others leave it out. With Pa to Cm we haven't tested the coupling's effect on the formation energy against measurement, and it can differ much between functionals and between programs.", "The hull is built from a list of measured and predicted phases of these elements, in the same method. Most of those were relaxed by a learned potential and then loosely by DFT, which in a few left the potential's cell as it was.", "The density takes Pu's mass number as 244.", "A label such as Se1 counts that element's sites, in the structure's order.", "Our list of phases has no other structure of this formula, so none was compared.", "Ho is calculated as trivalent, with its 4f electrons held in the core, so their moment and levels are left out. Its PAW file is pslibrary's, regenerated with an added f projector that was set by agreement with VASP.", "A partly filled 5f shell has several states in r²SCAN, and a calculation can end in one that is up to 0.1 eV per atom above the lowest, with another gap and another ranking of the magnetic orders.", "The moments on plutonium are the spins alone, without the orbital moment, which opposes the spin and is usually as large or larger. The real moments on plutonium, and their order, may be quite different, or they may vanish. With five 5f electrons plutonium's real moment is about 1 μB at most, and with six it is zero, so a larger spin here doesn't mean a larger real moment.", "Plutonium has no stable isotope, so this crystal is radioactive.", "r²SCAN+rVV10 can choose the wrong magnetic order, or give one to a crystal that really has none."], "caution": "Some of these results are doubtful; see the notes after them.", "structure": {"cell": {"a": 7.128, "b": 12.419, "c": 8.815, "beta": 106.07}, "sites": [["Cs", "4g", 0, 0.1679, 0], ["Ho", "4h", 0, 0.3331, 0.5], ["Pu", "2c", 0, 0, 0.5], ["Se", "4i", 0.2693, 0, 0.317], ["Se", "8j", 0.2274, 0.1656, 0.683]], "relaxed_in": "r²SCAN+rVV10", "before_relaxation": {"source": "a calculated one from the Alexandria database", "space_group": "C2/m", "cell": {"a": 7.229, "b": 12.524, "c": 8.932, "beta": 105.99}, "sites": [["Cs", "4g", 0, 0.1684, 0], ["Ho", "4h", 0, 0.3332, 0.5], ["Pu", "2c", 0, 0, 0.5], ["Se", "4i", 0.2682, 0, 0.3189], ["Se", "8j", 0.2265, 0.1648, 0.6814]]}}, "values": {"formation_energy_eV_per_atom": -1.915, "energy_above_hull_meV_per_atom": 19, "band_gap_eV": 0.68, "gap_is_direct": false, "least_direct_gap_eV": 0.75, "density_g_per_cm3": 5.82, "volume_Å3_per_atom": 34.08, "magnetic_order_without_4f_moments": "antiferromagnetic", "kind_of_order_is_decided_in_this_method": true, "net_moment_without_4f_moments_μB_per_formula_unit": 0.0, "formation_energy_with_spin_orbit_eV_per_atom": -1.922, "band_gap_with_spin_orbit_eV": 0.61, "dimensions_of_bonding": 3, "is_polar": false, "nearest_neighbours_Å": {"Pu–Se": 2.83, "Ho–Se": 2.85, "Cs–Se": 3.59}, "neighbours": {"Cs": "6 Se (4 at 3.59 and 2 at 3.60 Å)", "Ho": "6 Se at 2.85 Å [HoSe₆ octahedron, angles 86 to 94°]", "Pu": "6 Se at 2.83 Å [PuSe₆ octahedron, angles 87 to 93°]", "Se1": "1 Pu at 2.83 Å, 2 Ho at 2.85 Å and 2 Cs at 3.59 Å", "Se2": "1 Pu at 2.83 Å, 2 Ho at 2.85 Å and 2 Cs at 3.59 and 3.60 Å"}, "lowest_mixture_of_other_formulas": [{"formula": "CsHoSe2", "space_group": "P6_3/mmc", "share_of_atoms": 0.727, "formation_energy_eV_per_atom": -2.037, "structure_is_by_analogy": true}, {"formula": "PuSe2", "space_group": "P2_1/c", "share_of_atoms": 0.273, "formation_energy_eV_per_atom": -1.658, "structure_is_by_analogy": true}], "energy_above_that_mixture_meV_per_atom": 19}, "notes_on_the_results": {"notes": ["The earlier builds can't add it with PAW files that hold 4f electrons in the core. The runs started from the ground state's moments, but not from its filling of the f orbitals, and may have ended in another. The two runs' gaps are 0.66 eV with the coupling and 0.73 eV without it, and the gap that is given adds that change to the ground state's own. The run with the coupling was started afresh, and also from the state without it. The starts ended within 0.1 meV per atom of each other, and the first is given. The spins' common axis was held where it started, and another may be lower in energy.", "Through its 6 Se, Ho shares edges with 3 Ho and 3 Pu. Through its 6 Se, Pu shares edges with 6 Ho. That count leaves out Cs.", "The formation energy is relative to bcc Cs, hcp Ho (with weak ferromagnetic 5d moments in r²SCAN+rVV10; another order or stacking of that metal may lie slightly lower), distorted δ-Pu (not its usual form, antiferromagnetic in r²SCAN+rVV10, unlike the real metal) and trigonal Se.", "Formation energies here have false steps from one lanthanide to the next. The energy above the hull mostly cancels these steps. These calculations overstate the lanthanides' contraction. In our r²SCAN tests against measured cells, insulators' volumes were typically 2% too large with Pr or Nd and 1 to 2% too small with Dy to Tm, against 0.5% too large with Y, La or Lu.", "In its magnetic order, a distortion strains the crystal by up to 0.5% and shifts atoms by up to 0.01 Å, which is averaged out in the structure that is given.", "Its gap is called direct or indirect in the zone of the magnetic cell, which is twice as large as the crystal's primitive cell and folds its bands. r²SCAN puts the filled 5f levels of plutonium too high and the empty ones too low, so the real gap may be much wider than r²SCAN's."]}, "run_times": {"relaxation_and_ground_state": ["The learned potential PET-OMat, first guess at the structure, which DFT may not use (11 atoms): 11 s on 4 vCPUs (AMD EPYC).", "Our DFT code, r²SCAN+rVV10 single point, 5 runs (11 atoms, spin-polarised): from 35 s (36 k-points, light settings) to 69 s (24 k-points) on 4 vCPUs (AMD EPYC), summing to 3.5 min.", "Our DFT code, r²SCAN+rVV10 single point, 8 runs (spin-polarised): from 20 s (22 atoms, 20 k-points, light settings) to 10 min (22 atoms, 72 k-points) on 16 vCPUs (AMD EPYC), summing to 14 min.", "Our DFT code, r²SCAN+rVV10 relaxation, 2 runs (spin-polarised): 86 s (11 atoms, 48 k-points, 6 steps) and 4.9 min (22 atoms, 24 k-points, 4 steps) on 16 vCPUs (AMD EPYC).", "Our DFT code, r²SCAN+rVV10 single point with band energies, 2 runs (22 atoms, 72 k-points, spin-polarised): 13 min (bands at 38 k-points) and 15 min (bands at 128 k-points) on 16 vCPUs (AMD EPYC).", "Our DFT code, r²SCAN+rVV10 single point with band energies (22 atoms, 18 k-points, bands at 13 k-points, spin-polarised): 62 s on 16 vCPUs (Intel Xeon).", "Our DFT code, r²SCAN+rVV10+SOC single point with band energies, 2 runs (22 atoms, 18 k-points, bands at 13 k-points, with a search for the band edges over many further k-points): 3.9 min and 4.3 min (after an SCF without the coupling) on 16 vCPUs (Intel Xeon).", "Together these used 16 vCPU-hours."]}}